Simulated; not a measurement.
{"series": "Gases splitting across Ti–O in amorphous TiSi₂O₆", "what_changes": "the gas", "about": "These values are gathered from the members' own records, and the series may have further members that aren't given here. A pair of members is compared in the methods that have both. The methods disagree on it if two put it in opposite orders, each by more than any stated margin, and it's otherwise too close to tell if one is within that margin. Signs are counted likewise. A percentage is null where the mean size is within the margin. Agreement between methods doesn't show that they're right.", "quantities": [{"quantity": "the lowest top over the free gas, in eV", "methods_and_checks": ["Plane-wave PAW DFT in VASP 6.6.1, at Γ, in periodic amorphous cells with no surface, which a learned potential quenched or annealed and DFT relaxed. The learned potential PET-MAD searched the bonds, and r²SCAN+rVV10 repeated a few. The other methods are single points at its structures. A molecule H–Y splits across a bond M–X, to give M–Y and X–H. It reacts, with no second one to help it, and energies have no zero-point term. A top is a path's highest saddle, and its barrier counts from the lowest minimum found before it, inside the film. A lowest value is among the few bonds that DFT repeated, and a typical one is a mean over about three near the potential's median. Energies over the free gas include the strain of making room in a cell of fixed volume, which a surface would spare, and which can outweigh the bonds' own energies in a dense film or for a large molecule. At a metal, Y usually ends among several cations, of which M is only one and needn't be the nearest, so a film's different bonds can give much the same products. In a silicate X may have no second Si, so that the reaction there cuts no bridge between two Si. These reactions missed our thin check against measurements: the lowest energies of reaction were about 1.1 eV (530%) too low, the measured ones lay between our lowest and typical ones, and one of three orders was wrong. In small molecules all four functionals put such tops about 0.2 eV (15%) under CCSD(T)'s, so their agreement doesn't bound the error. A typical value is also unsure by about 0.2 eV (11 to 27%), from the choice of bonds. In films with a metal, a harder search moved values by up to 0.4 eV (about half their size), and a large molecule's typical ones by far more."], "members": [{"member": "NH₃", "note": "The path's own end is only 0.04 eV under its top, so the way on to the products' lowest form may pass higher.", "r²SCAN+rVV10": 0.04, "r²SCAN": 0.28, "rev-vdW-DF2": 0.1, "PBE0-D3(BJ)": 0.13}, {"member": "H₂O", "r²SCAN+rVV10": -0.59, "r²SCAN": -0.37, "rev-vdW-DF2": -0.36, "PBE0-D3(BJ)": -0.48}], "agreement": {"margin": 0.1, "all methods": {"on_each_member's_sign": {"agree": 1, "disagree": 0, "too_close_to_tell": 1}, "on_each_pair's_order": {"agree": 1, "disagree": 0}}, "r²SCAN against r²SCAN+rVV10": {"on_each_member's_sign": {"agree": 1, "disagree": 0, "too_close_to_tell": 1}, "on_each_pair's_order": {"agree": 1, "disagree": 0}, "mean_difference": 0.23, "mean_absolute_difference_as_percent_of_the_mean_size": 73.0, "mean_absolute_difference_in_changes_between_members_as_percent_of_their_mean_size": 3.2}, "rev-vdW-DF2 against r²SCAN+rVV10": {"on_each_member's_sign": {"agree": 1, "disagree": 0, "too_close_to_tell": 1}, "on_each_pair's_order": {"agree": 1, "disagree": 0}, "mean_difference": 0.145, "mean_absolute_difference_as_percent_of_the_mean_size": 46.0, "mean_absolute_difference_in_changes_between_members_as_percent_of_their_mean_size": 27.0}, "PBE0-D3(BJ) against r²SCAN+rVV10": {"on_each_member's_sign": {"agree": 1, "disagree": 0, "too_close_to_tell": 1}, "on_each_pair's_order": {"agree": 1, "disagree": 0}, "mean_difference": 0.1, "mean_absolute_difference_as_percent_of_the_mean_size": 31.7, "mean_absolute_difference_in_changes_between_members_as_percent_of_their_mean_size": 3.2}}}, {"quantity": "the barrier at the bond with the lowest top, in eV", "methods_and_checks": ["Plane-wave PAW DFT in VASP 6.6.1, at Γ, in periodic amorphous cells with no surface, which a learned potential quenched or annealed and DFT relaxed. The learned potential PET-MAD searched the bonds, and r²SCAN+rVV10 repeated a few. The other methods are single points at its structures. A molecule H–Y splits across a bond M–X, to give M–Y and X–H. It reacts, with no second one to help it, and energies have no zero-point term. A top is a path's highest saddle, and its barrier counts from the lowest minimum found before it, inside the film. A lowest value is among the few bonds that DFT repeated, and a typical one is a mean over about three near the potential's median. Energies over the free gas include the strain of making room in a cell of fixed volume, which a surface would spare, and which can outweigh the bonds' own energies in a dense film or for a large molecule. At a metal, Y usually ends among several cations, of which M is only one and needn't be the nearest, so a film's different bonds can give much the same products. In a silicate X may have no second Si, so that the reaction there cuts no bridge between two Si. These reactions missed our thin check against measurements: the lowest energies of reaction were about 1.1 eV (530%) too low, the measured ones lay between our lowest and typical ones, and one of three orders was wrong. In small molecules all four functionals put such tops about 0.2 eV (15%) under CCSD(T)'s, so their agreement doesn't bound the error. A typical value is also unsure by about 0.2 eV (11 to 27%), from the choice of bonds. In films with a metal, a harder search moved values by up to 0.4 eV (about half their size), and a large molecule's typical ones by far more."], "members": [{"member": "NH₃", "note": "The path's own end is only 0.04 eV under its top, so the way on to the products' lowest form may pass higher.", "r²SCAN+rVV10": 1.03, "r²SCAN": 1.01, "rev-vdW-DF2": 0.96, "PBE0-D3(BJ)": 1.0}, {"member": "H₂O", "r²SCAN+rVV10": 0.51, "r²SCAN": 0.51, "rev-vdW-DF2": 0.52, "PBE0-D3(BJ)": 0.52}], "agreement": {"margin": 0.1, "all methods": {"on_each_member's_sign": {"agree": 2, "disagree": 0}, "on_each_pair's_order": {"agree": 1, "disagree": 0}}, "r²SCAN against r²SCAN+rVV10": {"on_each_member's_sign": {"agree": 2, "disagree": 0}, "on_each_pair's_order": {"agree": 1, "disagree": 0}, "mean_difference": -0.01, "mean_absolute_difference_as_percent_of_the_mean_size": 1.3, "mean_absolute_difference_in_changes_between_members_as_percent_of_their_mean_size": 3.8}, "rev-vdW-DF2 against r²SCAN+rVV10": {"on_each_member's_sign": {"agree": 2, "disagree": 0}, "on_each_pair's_order": {"agree": 1, "disagree": 0}, "mean_difference": -0.03, "mean_absolute_difference_as_percent_of_the_mean_size": 5.2, "mean_absolute_difference_in_changes_between_members_as_percent_of_their_mean_size": 15.4}, "PBE0-D3(BJ) against r²SCAN+rVV10": {"on_each_member's_sign": {"agree": 2, "disagree": 0}, "on_each_pair's_order": {"agree": 1, "disagree": 0}, "mean_difference": -0.01, "mean_absolute_difference_as_percent_of_the_mean_size": 2.6, "mean_absolute_difference_in_changes_between_members_as_percent_of_their_mean_size": 7.7}}}, {"quantity": "the lowest energy of reaction, in eV", "methods_and_checks": ["Plane-wave PAW DFT in VASP 6.6.1, at Γ, in periodic amorphous cells with no surface, which a learned potential quenched or annealed and DFT relaxed. The learned potential PET-MAD searched the bonds, and r²SCAN+rVV10 repeated a few. The other methods are single points at its structures. A molecule H–Y splits across a bond M–X, to give M–Y and X–H. It reacts, with no second one to help it, and energies have no zero-point term. A top is a path's highest saddle, and its barrier counts from the lowest minimum found before it, inside the film. A lowest value is among the few bonds that DFT repeated, and a typical one is a mean over about three near the potential's median. Energies over the free gas include the strain of making room in a cell of fixed volume, which a surface would spare, and which can outweigh the bonds' own energies in a dense film or for a large molecule. At a metal, Y usually ends among several cations, of which M is only one and needn't be the nearest, so a film's different bonds can give much the same products. In a silicate X may have no second Si, so that the reaction there cuts no bridge between two Si. These reactions missed our thin check against measurements: the lowest energies of reaction were about 1.1 eV (530%) too low, the measured ones lay between our lowest and typical ones, and one of three orders was wrong. In small molecules all four functionals put such tops about 0.2 eV (15%) under CCSD(T)'s, so their agreement doesn't bound the error. A typical value is also unsure by about 0.2 eV (11 to 27%), from the choice of bonds. In films with a metal, a harder search moved values by up to 0.4 eV (about half their size), and a large molecule's typical ones by far more."], "members": [{"member": "NH₃", "r²SCAN+rVV10": -1.06, "r²SCAN": -0.77, "rev-vdW-DF2": -0.76, "PBE0-D3(BJ)": -1.09}, {"member": "H₂O", "r²SCAN+rVV10": -1.66, "r²SCAN": -1.42, "rev-vdW-DF2": -1.34, "PBE0-D3(BJ)": -1.56}], "agreement": {"margin": 0.1, "all methods": {"on_each_member's_sign": {"agree": 2, "disagree": 0}, "on_each_pair's_order": {"agree": 1, "disagree": 0}}, "r²SCAN against r²SCAN+rVV10": {"on_each_member's_sign": {"agree": 2, "disagree": 0}, "on_each_pair's_order": {"agree": 1, "disagree": 0}, "mean_difference": 0.265, "mean_absolute_difference_as_percent_of_the_mean_size": 19.5, "mean_absolute_difference_in_changes_between_members_as_percent_of_their_mean_size": 8.3}, "rev-vdW-DF2 against r²SCAN+rVV10": {"on_each_member's_sign": {"agree": 2, "disagree": 0}, "on_each_pair's_order": {"agree": 1, "disagree": 0}, "mean_difference": 0.31, "mean_absolute_difference_as_percent_of_the_mean_size": 22.8, "mean_absolute_difference_in_changes_between_members_as_percent_of_their_mean_size": 3.3}, "PBE0-D3(BJ) against r²SCAN+rVV10": {"on_each_member's_sign": {"agree": 2, "disagree": 0}, "on_each_pair's_order": {"agree": 1, "disagree": 0}, "mean_difference": 0.035, "mean_absolute_difference_as_percent_of_the_mean_size": 4.8, "mean_absolute_difference_in_changes_between_members_as_percent_of_their_mean_size": 21.7}}}, {"quantity": "a typical top over the free gas, in eV", "methods_and_checks": ["Plane-wave PAW DFT in VASP 6.6.1, at Γ, in periodic amorphous cells with no surface, which a learned potential quenched or annealed and DFT relaxed. The learned potential PET-MAD searched the bonds, and r²SCAN+rVV10 repeated a few. The other methods are single points at its structures. A molecule H–Y splits across a bond M–X, to give M–Y and X–H. It reacts, with no second one to help it, and energies have no zero-point term. A top is a path's highest saddle, and its barrier counts from the lowest minimum found before it, inside the film. A lowest value is among the few bonds that DFT repeated, and a typical one is a mean over about three near the potential's median. Energies over the free gas include the strain of making room in a cell of fixed volume, which a surface would spare, and which can outweigh the bonds' own energies in a dense film or for a large molecule. At a metal, Y usually ends among several cations, of which M is only one and needn't be the nearest, so a film's different bonds can give much the same products. In a silicate X may have no second Si, so that the reaction there cuts no bridge between two Si. These reactions missed our thin check against measurements: the lowest energies of reaction were about 1.1 eV (530%) too low, the measured ones lay between our lowest and typical ones, and one of three orders was wrong. In small molecules all four functionals put such tops about 0.2 eV (15%) under CCSD(T)'s, so their agreement doesn't bound the error. A typical value is also unsure by about 0.2 eV (11 to 27%), from the choice of bonds. In films with a metal, a harder search moved values by up to 0.4 eV (about half their size), and a large molecule's typical ones by far more."], "members": [{"member": "NH₃", "note": "It's over 3 bonds. M and X stay bonded at 2 of them. A doubt at one of them: The path's own end is only 0.10 eV under its top, so the way on to the products' lowest form may pass higher.", "r²SCAN+rVV10": 0.99, "r²SCAN": 1.26, "rev-vdW-DF2": 1.16, "PBE0-D3(BJ)": 1.02}, {"member": "H₂O", "note": "It's over 3 bonds. M and X stay bonded at 3 of them. A doubt at one of them: The path's own end is only 0.10 eV under its top, so the way on to the products' lowest form may pass higher.", "r²SCAN+rVV10": 0.37, "r²SCAN": 0.57, "rev-vdW-DF2": 0.49, "PBE0-D3(BJ)": 0.51}], "agreement": {"margin": 0.1, "all methods": {"on_each_member's_sign": {"agree": 2, "disagree": 0}, "on_each_pair's_order": {"agree": 1, "disagree": 0}}, "r²SCAN against r²SCAN+rVV10": {"on_each_member's_sign": {"agree": 2, "disagree": 0}, "on_each_pair's_order": {"agree": 1, "disagree": 0}, "mean_difference": 0.235, "mean_absolute_difference_as_percent_of_the_mean_size": 34.6, "mean_absolute_difference_in_changes_between_members_as_percent_of_their_mean_size": 11.3}, "rev-vdW-DF2 against r²SCAN+rVV10": {"on_each_member's_sign": {"agree": 2, "disagree": 0}, "on_each_pair's_order": {"agree": 1, "disagree": 0}, "mean_difference": 0.145, "mean_absolute_difference_as_percent_of_the_mean_size": 21.3, "mean_absolute_difference_in_changes_between_members_as_percent_of_their_mean_size": 8.1}, "PBE0-D3(BJ) against r²SCAN+rVV10": {"on_each_member's_sign": {"agree": 2, "disagree": 0}, "on_each_pair's_order": {"agree": 1, "disagree": 0}, "mean_difference": 0.085, "mean_absolute_difference_as_percent_of_the_mean_size": 12.5, "mean_absolute_difference_in_changes_between_members_as_percent_of_their_mean_size": 17.7}}}, {"quantity": "a typical energy of reaction, in eV", "methods_and_checks": ["Plane-wave PAW DFT in VASP 6.6.1, at Γ, in periodic amorphous cells with no surface, which a learned potential quenched or annealed and DFT relaxed. The learned potential PET-MAD searched the bonds, and r²SCAN+rVV10 repeated a few. The other methods are single points at its structures. A molecule H–Y splits across a bond M–X, to give M–Y and X–H. It reacts, with no second one to help it, and energies have no zero-point term. A top is a path's highest saddle, and its barrier counts from the lowest minimum found before it, inside the film. A lowest value is among the few bonds that DFT repeated, and a typical one is a mean over about three near the potential's median. Energies over the free gas include the strain of making room in a cell of fixed volume, which a surface would spare, and which can outweigh the bonds' own energies in a dense film or for a large molecule. At a metal, Y usually ends among several cations, of which M is only one and needn't be the nearest, so a film's different bonds can give much the same products. In a silicate X may have no second Si, so that the reaction there cuts no bridge between two Si. These reactions missed our thin check against measurements: the lowest energies of reaction were about 1.1 eV (530%) too low, the measured ones lay between our lowest and typical ones, and one of three orders was wrong. In small molecules all four functionals put such tops about 0.2 eV (15%) under CCSD(T)'s, so their agreement doesn't bound the error. A typical value is also unsure by about 0.2 eV (11 to 27%), from the choice of bonds. In films with a metal, a harder search moved values by up to 0.4 eV (about half their size), and a large molecule's typical ones by far more."], "members": [{"member": "NH₃", "note": "It's over 3 bonds. M and X stay bonded at 2 of them.", "r²SCAN+rVV10": 0.31, "r²SCAN": 0.59, "rev-vdW-DF2": 0.51, "PBE0-D3(BJ)": 0.38}, {"member": "H₂O", "note": "It's over 3 bonds. M and X stay bonded at 3 of them.", "r²SCAN+rVV10": -0.04, "r²SCAN": 0.17, "rev-vdW-DF2": 0.11, "PBE0-D3(BJ)": 0.13}], "agreement": {"margin": 0.1, "all methods": {"on_each_member's_sign": {"agree": 1, "disagree": 0, "too_close_to_tell": 1}, "on_each_pair's_order": {"agree": 1, "disagree": 0}}, "r²SCAN against r²SCAN+rVV10": {"on_each_member's_sign": {"agree": 1, "disagree": 0, "too_close_to_tell": 1}, "on_each_pair's_order": {"agree": 1, "disagree": 0}, "mean_difference": 0.245, "mean_absolute_difference_as_percent_of_the_mean_size": 140.0, "mean_absolute_difference_in_changes_between_members_as_percent_of_their_mean_size": 20.0}, "rev-vdW-DF2 against r²SCAN+rVV10": {"on_each_member's_sign": {"agree": 1, "disagree": 0, "too_close_to_tell": 1}, "on_each_pair's_order": {"agree": 1, "disagree": 0}, "mean_difference": 0.175, "mean_absolute_difference_as_percent_of_the_mean_size": 100.0, "mean_absolute_difference_in_changes_between_members_as_percent_of_their_mean_size": 14.3}, "PBE0-D3(BJ) against r²SCAN+rVV10": {"on_each_member's_sign": {"agree": 1, "disagree": 0, "too_close_to_tell": 1}, "on_each_pair's_order": {"agree": 1, "disagree": 0}, "mean_difference": 0.12, "mean_absolute_difference_as_percent_of_the_mean_size": 68.6, "mean_absolute_difference_in_changes_between_members_as_percent_of_their_mean_size": 28.6}}}]}